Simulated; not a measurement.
{"formula": "SrRuO3", "space_group": "R-3c", "property": "optical response and colour of a metal", "method": {"name": "r²SCAN", "program": "dft", "known_error": "In our tests on 21 metals, its reflectance near 633 nm missed the measured one by 4 percentage points in the median, but by 19 to 28 in copper, TiN and AuAl₂, and in an earlier test by 38 in VN."}, "notes": ["The spectrum is that of independent particles, without local fields or spin–orbit coupling. The free electrons' damping isn't calculated, but taken as 0.1 eV. The transitions between bands are smeared by 0.1 eV, and their lifetimes, which would smooth peaks and dips, are left out.", "A reflectance is a flat surface's at normal incidence, and the colour is that of its mirror reflection in daylight. They and ε are means over polarisations. The film is free-standing and has that mean ε, and the sunlight is AM1.5G. The sphere is far smaller than the wavelength, and a value for a range is a mean over photon energy. The dip is the lowest clear local minimum from 390 to 750 nm, and its place is only rough.", "These are the figures of the magnetic order that is given, and can change much with that order. The plasma energy and colour can be far off if the moments are false.", "The lowest plasmon is taken as the first energy at which ε₁ rises through zero with an ε₂ under 2, or under 5 if that zero is sharp. The strongest peak of energy loss can lie far higher.", "The remaining notes are on the crystal's structure and ground state.", "Without a U, r²SCAN can turn an insulating oxide or halide with moments into a metal.", "r²SCAN can give a metal moments that are too large, or that the real one lacks, and can choose the wrong order."], "caution": "The crystal's structure or ground state is in some doubt; see the notes after the results.", "values": {"unscreened_plasma_energy_of_free_electrons_eV": 3.03, "least_unscreened_plasma_energy_over_polarisations_eV": 2.97, "polarisation_of_plasmon_and_onset": "none, as they are those of the mean ε", "lowest_plasmon_eV": 1.21, "interband_onset_eV": null, "width_of_clear_window_above_plasmon_eV": 0.0, "reflectance_percent": {"450 nm": 22, "550 nm": 16, "633 nm": 19, "650 nm": 20}, "permittivity_at_633_nm": {"ε1": 2.6, "ε2": 3.7}, "dip_in_reflectance": {"wavelength_nm": 540, "reflectance_percent": 16}, "interband_ε2": {"0.5 eV": 10, "0.75 eV": 3.1, "1 eV": 1.5, "1.25 eV": 1.9, "1.5 eV": 4.0, "2 eV": 3.4, "3 eV": 5.9, "5 eV": 2.9}, "colour_CIELAB": {"L*": 48, "a*": 8, "b*": -11, "C*": 14}, "sunlight_absorbed_by_an_opaque_piece_percent": 68, "daylight_through_a_10_nm_film_percent": 73, "width_of_hyperbolic_range_eV": 0.0, "absorption_of_a_small_sphere_in_water_um2_per_um3": {"400 to 700 nm": 12, "700 to 1350 nm": 19}, "mean_interband_ε2_from_800_to_2500_nm": 3.1}, "measured": ["Measured on SrRuO3 (Pnma): plasma energy 3.41 eV (film, Drude-Lorentz fit to ellipsometry)."], "structure": {"cell": {"a": 5.598, "c": 13.414}, "sites": [["Sr", "6a", 0, 0, 0.25], ["Ru", "6b", 0, 0, 0], ["O", "18e", 0.4471, 0, 0.25]], "relaxed_in": "r²SCAN", "starting_structure": "a calculated one from the Open Quantum Materials Database"}, "ground_state": {"method": "r²SCAN", "program": "dft", "energy_above_hull_meV_per_atom": 0, "magnetic_order": "ferromagnetic"}, "notes_on_the_results": {"notes": ["The free electrons' plasma energy is 3.03 eV (3.1 across c and 3.0 along c). With the transitions between bands, the lowest plasmon lies at 1.21 eV, where the mean ε₁ rises through zero and ε₂, with the free electrons' part, is 2.2. With such a loss a zero counts only if its width is under a fifth of its energy, and this one's width is 0.23 eV, which depends on the assumed damping. By axis, the lowest plasmons are: 1.21 eV across c and 1.22 eV along c.", "Up to 8 eV, the mean ε₂ of the transitions between bands has local peaks of 4.4 at 1.7 eV, 8.1 at 3.2 eV and 5.5 at 5.8 eV. It is already over 1 at 0.3 eV, the lowest energy that is looked at, so no onset is given. It is over 1 at the plasmon, so no clear window, in which it would stay under 1, opens there.", "Between 0.5 and 5 eV, a small sphere of it in water absorbs with its most prominent peak at 1.06 eV, where its cross-section for each volume is 52 μm² per μm³ and ε is −3.4 + 2.1i. The sphere's plasmon needs ε₁ near −3.5 and a small ε₂.", "The remaining notes are on the crystal's structure and ground state.", "The crystal's relaxation began in space group C2/c with 10 atoms in the primitive cell, and ended within 0.03 Å of the higher symmetry of space group R-3c.", "The ground state leaves out spin–orbit coupling, which is strong on Ru, and can change or remove the moments, and with them the order and any gap."]}, "run_times": {"this_property": ["r²SCAN single point with independent-particle optics (10 atoms, 9×9×9 k-mesh, 60 empty bands, spin-polarised): 37 min on 16 vCPUs (AMD EPYC)."]}}